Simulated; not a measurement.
{"formula": "Cs2CdSn", "space_group": "Cmcm", "property": "spin–orbit splittings at the band edges", "method": {"name": "r²SCAN with spin–orbit coupling", "program": "dft", "known_error": "In our tests on 11 semiconductors with no atom heavier than tellurium, r²SCAN's split-off energies were typically 5% under the measured ones (in Carrier and Wei, arXiv:cond-mat/0403409), while its gaps are usually too narrow, and its spin splittings have had only one test against measurement (Sakano et al., arXiv:1205.3005)."}, "notes": ["The bands, and so the gap, were made self-consistent with spin–orbit coupling, with no atom moved.", "The crystal has an inversion, which with time reversal keeps every level twofold, so no band's spins are split."], "caution": "The crystal's structure or ground state is in some doubt; see the notes after the results.", "values": {"r²SCAN_gap_without_the_coupling_eV": 0.46, "r²SCAN_gap_with_the_coupling_eV": 0.46, "valence_top_at": "Γ", "conduction_bottom_at": "Γ", "valence_spin_splitting_meV": 0, "valence_spin_splitting_coefficient_α_eV_Å": 0, "conduction_spin_splitting_meV": 0, "conduction_spin_splitting_coefficient_α_eV_Å": 0}, "structure": {"cell": {"a": 12.085, "b": 8.813, "c": 7.034}, "sites": [["Cs", "8g", 0.1674, 0.3516, 0.25], ["Cd", "4a", 0, 0, 0], ["Sn", "4c", 0, 0.757, 0.25]], "relaxed_in": "r²SCAN", "starting_structure": "a calculated one from the Open Quantum Materials Database"}, "ground_state": {"method": "r²SCAN", "program": "dft", "energy_above_hull_meV_per_atom": 0, "magnetic_order": "none"}, "notes_on_the_results": {"notes": ["Without the coupling, neither edge is a threefold level that lies clear of the other bands, so no split-off energy is given.", "The remaining notes are on the crystal's structure and ground state.", "In r²SCAN, a gap as narrow as this crystal's is often half the real one, or less."]}, "run_times": {"this_property": ["r²SCAN+SOC single point with band energies (8 atoms, 36 k-points, with a search for the band edges over many further k-points): 12 s on 16 vCPUs (AMD EPYC)."]}}